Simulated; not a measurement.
{"formula": "K2ZrGe2O7", "space_group": "C2/c", "property": "point defect", "of": {"defect": "N on O's site", "site": ["O", "4e", 0, 0.1391, 0.25]}, "method": {"name": "HSE06 supercell at one k-point, with the atoms held where r²SCAN left them after a search in PBEsol, and corrected for its size", "program": "VASP 6.6.1, with our DFT code for the band gap and the permittivities, and pydefect 0.10.1 for the correction"}, "notes": ["The remaining notes are on the crystal's structure and ground state.", "The gap in r²SCAN is typically 20 to 30% too narrow, by our tests."], "caution": "Some of these results are doubtful; see the notes after them.", "values": {"host_band_gap_eV": 5.94, "stable_charges": [3, 0, -1], "further_charges_may_be_stable": true, "transition_levels": [{"charges": "+3/0", "above_valence_band_eV": 1.67, "below_conduction_band_eV": 4.27}, {"charges": "0/-1", "above_valence_band_eV": 2.36, "below_conduction_band_eV": 3.58}]}, "structure": {"cell": {"a": 9.992, "b": 5.56, "c": 12.964, "beta": 105.21}, "sites": [["K", "8f", 0.1502, 0.2088, 0.6795], ["Zr", "4c", 0.25, 0.25, 0], ["Ge", "8f", 0.0363, 0.2811, 0.3781], ["O", "4e", 0, 0.1391, 0.25], ["O", "8f", 0.1221, 0.4488, 0.8716], ["O", "8f", 0.1268, 0.3404, 0.1022], ["O", "8f", 0.1319, 0.0599, 0.4587]], "relaxed_in": "r²SCAN", "starting_structure": "a measured one from the Crystallography Open Database"}, "ground_state": {"method": "r²SCAN", "program": "our DFT code", "energy_above_hull_meV_per_atom": 0, "magnetic_order": "none"}, "notes_on_the_results": {"notes": ["Charges from +3 to −1 were calculated, in a supercell of 72 atoms whose images lie 9.7 Å apart. There, at one mean-value k-point, away from Γ, VASP relaxed 22 defect structures with PBEsol, and then, with r²SCAN, the best at each charge that the defect held. A relaxation stops, often at its first step in the second functional, once it is predicted to gain under 4 meV more in the first or 8 meV in the second, and that gain is counted. One that runs out of steps may have up to 50 meV left. The size correction (after Kumagai and Oba) uses a static permittivity of 10.4 to 13.9 by axis. Of three sites it is on the one that is lowest at a charge of −1, by 0.55 and 0.64 eV in PBEsol. Its other charges were started only there, and on another site its levels may differ. Of the four sites that O has, only three were calculated.", "VASP then ran HSE06 on five of the defect's structures and on the perfect cell, with the atoms held. Those are the states that were stable in r²SCAN or might become so, and the hybrid hasn't tested any other charge. The valence-band top is the perfect cell's highest level, moved by r²SCAN's step from its k-point to the true top, and the gap of 5.9 eV is HSE06's by our DFT code.", "As the Fermi level rises through the gap, the defect's charge goes from +3 to 0, then −1. (+3/0) lies 1.67 eV above the valence-band top and 4.27 eV below the conduction-band bottom. It takes more than one electron at once (negative U), and there the charge +2 lies 0.09 eV higher and +1 lies 0.79 eV higher. (0/−1) lies 2.36 eV above the valence-band top and 3.58 eV below the conduction-band bottom.", "Counting from the valence-band top, the study from r²SCAN's energies, in the same gap, has (+3/0) at 1.56 eV; (0/−1) at 2.36 eV.", "At a charge of −1, it has 2 Ge at 1.77 Å, where O had 2 Ge at 1.79 Å. At a charge of 0, with one unpaired electron and 81% of the atoms' spin on one N, it has 2 Ge at 1.86 Å and 2 K at 2.75 Å, where O had 2 Ge at 1.79 Å and 2 K at 2.75 Å. At a charge of +3, it has 1 O at 1.22 Å and 1 Ge at 1.92 Å, where O had 2 Ge at 1.79 Å (of which 1 Ge is now 4.51 Å away), and lies 2.0 Å off the site, and 2 Ge atoms have moved 0.9 to 1.1 Å away from the defect's site.", "At a charge of +3, HSE06 leaves a force of 0.9 eV/Å, net of any in the perfect cell, on an atom, so that state might gain up to some tenths of an eV by relaxing.", "No charge more positive than +3 was calculated, though it may reach one, so a level may be missing. At a charge of +3 it has moved so far that it is really an interstitial beside a vacancy. Only the nearest neighbours are listed, so longer bonds may be left out.", "HSE06 often makes so wide a gap too narrow, by a few tenths of an eV or, in the widest, by over 2 eV, so levels may lie further from one edge or both than is given, and one just inside the true gap may be missed."], "on_the_method": {"known_error": "Only two deep acceptors' levels were checked, which were 0.06 and 0.13 eV deeper than measured."}}, "run_times": {"this_property": ["Our DFT code, r²SCAN single point (24 atoms, 32 k-points): 12 s on 4 vCPUs (AMD EPYC).", "Our DFT code, HSE06 single point with band energies (24 atoms, 15 k-points, bands at 2 k-points): 73 s on 16 vCPUs (Intel Xeon).", "Our DFT code, r²SCAN single point with band energies (24 atoms, 54 k-points, bands at 4 k-points): 30 s on 4 vCPUs (Intel Xeon).", "Our DFT code, r²SCAN DFPT Γ-point phonons, permittivity and Born charges with their ground state (24 atoms, 32 k-points, further k-points of its own for the field's response): 41 s on 16 vCPUs (AMD EPYC).", "pydefect, finite-size charge corrections, 28 runs: 2 to 3 s each on 4 vCPUs, summing to 62 s.", "Its runs, timed or not, include those on the perfect crystal, and the semilocal search for the defect's structures."]}}